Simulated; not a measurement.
{"formula": "SrRh2B2", "space_group": "Fddd", "property": "phonon spectrum", "method": {"name": "harmonic phonons by finite displacements in r²SCAN", "program": "The DFT code for the forces and phonopy 4.13 for the interpolation, with our own scripts for the force constants and sums", "known_error": "In our tests on crystals that r²SCAN makes metals without moments, the entropy at 298 K was typically 2% from the measured one and at worst 13% too low (13 crystals), the highest optical frequency at Γ, without any longitudinal shift, typically 4% and at worst 14% (14), and the zone's boundary wasn't tested."}, "notes": ["The force constants are from frozen waves at 5 distinct wavevectors, on a superlattice that is at least 11 Å across.", "The electrons are smeared by 0.15 eV, which weakens any anomaly that comes from the Fermi surface.", "The sums over the modes are given whether or not the crystal survives to each temperature, and leave out anharmonicity, thermal expansion and the electrons' part.", "The k-points can move a metal's low modes far: in our tests a denser mesh raised one by half in one metal, and made a large imaginary one real in another.", "An instability that the Fermi surface causes between the calculated wavevectors could be missed, as could a weak one to a uniform strain.", "The Debye temperature is that of a Debye spectrum with the same mean frequency, and can lie far from the usual one, which rests on the sound waves.", "The dispersion's lines are in the reciprocal axes of the conventional cell, and run from Γ up to the wave that doubles the primitive cell. A point with * is interpolated, which is least sure for the lowest branches, and can make a real mode imaginary.", "Wavevectors q are in the reciprocal axes of the conventional cell."], "caution": "Some of these results are doubtful; see the notes after them.", "structure": {"origin_choice": 2, "cell": {"a": 6.033, "b": 9.398, "c": 10.639}, "sites": [["Sr", "8a", 0.125, 0.125, 0.125], ["Rh", "16g", 0.125, 0.125, 0.4943], ["B", "16f", 0.125, 0.4533, 0.125]], "relaxed_in": "r²SCAN", "starting_structure": "a measured one from the Crystallography Open Database"}, "values": {"has_imaginary_modes": false, "highest_frequency_cm-1": 740, "optical_frequencies_at_gamma_cm-1": [102, 118, 122, 133, 138, 138, 167, 171, 177, 198, 199, 227, 237, 247, 257, 334, 346, 359, 423, 446, 478, 509, 548, 581, 609, 617, 740], "frequencies_at_zone_boundary_cm-1": {"q = (1/2, 1/2, 1/2)": [78, 89, 89, 106, 110, 135, 138, 139, 162, 169, 171, 184, 185, 200, 207, 214, 238, 257, 343, 361, 365, 393, 471, 483, 512, 527, 596, 629, 649, 694], "q = (1, 0, 0)": [84, 84, 124, 124, 129, 129, 141, 141, 166, 166, 174, 174, 201, 201, 206, 206, 228, 228, 342, 342, 378, 378, 493, 493, 503, 503, 620, 620, 660, 660], "q = (0, 0, 1)": [87, 87, 102, 102, 119, 119, 127, 127, 162, 162, 162, 162, 202, 202, 202, 202, 254, 254, 347, 347, 368, 368, 471, 471, 518, 518, 607, 607, 682, 682], "q = (0, 1, 0)": [92, 92, 105, 105, 109, 109, 136, 136, 171, 171, 172, 172, 209, 209, 214, 214, 241, 241, 332, 332, 396, 396, 483, 483, 535, 535, 596, 596, 675, 675]}, "dispersion_cm-1": {"(ζ, 0, 0)": {"ζ = 0": [0, 0, 0, 102, 118, 122, 133, 138, 138, 167, 171, 177, 198, 199, 227, 237, 247, 257, 334, 346, 359, 423, 446, 478, 509, 548, 581, 609, 617, 740], "ζ = 1/2*": [79, 86, 97, 100, 129, 133, 140, 142, 149, 160, 166, 179, 186, 199, 206, 221, 241, 258, 341, 353, 379, 392, 472, 484, 501, 527, 583, 638, 642, 700], "ζ = 1": [84, 84, 124, 124, 129, 129, 141, 141, 166, 166, 174, 174, 201, 201, 206, 206, 228, 228, 342, 342, 378, 378, 493, 493, 503, 503, 620, 620, 660, 660]}, "(0, ζ, 0)": {"ζ = 0": [0, 0, 0, 102, 118, 122, 133, 138, 138, 167, 171, 177, 198, 199, 227, 237, 247, 257, 334, 346, 359, 423, 446, 478, 509, 548, 581, 609, 617, 740], "ζ = 1/2*": [49, 54, 99, 102, 114, 132, 133, 143, 145, 152, 170, 186, 191, 195, 231, 237, 237, 252, 331, 339, 371, 417, 459, 488, 513, 547, 585, 605, 633, 721], "ζ = 1": [92, 92, 105, 105, 109, 109, 136, 136, 171, 171, 172, 172, 209, 209, 214, 214, 241, 241, 332, 332, 396, 396, 483, 483, 535, 535, 596, 596, 675, 675]}, "(0, 0, ζ)": {"ζ = 0": [0, 0, 0, 102, 118, 122, 133, 138, 138, 167, 171, 177, 198, 199, 227, 237, 247, 257, 334, 346, 359, 423, 446, 478, 509, 548, 581, 609, 617, 740], "ζ = 1/2*": [43, 45, 82, 111, 120, 125, 127, 135, 138, 164, 169, 171, 198, 203, 216, 223, 250, 256, 338, 348, 356, 404, 456, 478, 508, 538, 607, 613, 618, 727], "ζ = 1": [87, 87, 102, 102, 119, 119, 127, 127, 162, 162, 162, 162, 202, 202, 202, 202, 254, 254, 347, 347, 368, 368, 471, 471, 518, 518, 607, 607, 682, 682]}}, "density_of_states": {"bin_width_cm-1": 40, "percent_of_modes": [0, 3, 12, 15, 15, 9, 5, 0, 7, 6, 1, 4, 7, 3, 2, 5, 3, 2, 0]}, "mean_frequency_cm-1": 296, "mean_frequency_by_element_cm-1": {"Sr": 126, "Rh": 188, "B": 488}, "debye_temperature_of_the_mean_frequency_K": 567, "widest_gap_cm-1": 72, "branch_groups": [{"branches": 18, "range_cm-1": [0, 259], "kinetic_energy_percent": {"Rh": 64, "Sr": 33}}, {"branches": 4, "range_cm-1": [331, 423], "kinetic_energy_percent": {"B": 96}}, {"branches": 4, "range_cm-1": [446, 548], "kinetic_energy_percent": {"B": 95}}, {"branches": 4, "range_cm-1": [581, 740], "kinetic_energy_percent": {"B": 97}}], "zero_point_energy_meV_per_atom": 55.0, "vibrational_free_energy_meV_per_atom": {"50 K": 55, "100 K": 53, "200 K": 40, "298 K": 20, "600 K": -82, "1000 K": -273}, "vibrational_entropy_J_per_K_mol_atoms": {"50 K": 1.7, "100 K": 6.7, "200 K": 16.4, "298 K": 23.9, "600 K": 39.5, "1000 K": 51.8}, "isochoric_heat_capacity_J_per_K_mol_atoms": {"50 K": 4.2, "100 K": 10.5, "200 K": 17.2, "298 K": 20.5, "600 K": 23.6, "1000 K": 24.4}, "isochoric_specific_heat_at_298_K_J_per_g_K": 0.325, "mean_on_site_force_constant_N_per_m": {"Sr": 90, "Rh": 252, "B": 163}, "rms_displacement_along_one_axis_at_298_K_Å": {"Sr": 0.084, "Rh": 0.063, "B": 0.081}, "rms_displacement_along_one_axis_at_0_K_Å": {"Sr": 0.041, "Rh": 0.032, "B": 0.061}, "rms_displacement_by_axis_at_298_K_Å": {"Sr": {"a": 0.082, "b": 0.077, "c": 0.093}, "Rh": {"a": 0.066, "b": 0.061, "c": 0.063}, "B": {"a": 0.09, "b": 0.077, "c": 0.077}}}, "ground_state": {"method": "r²SCAN", "program": "dft", "energy_above_hull_meV_per_atom": 0, "magnetic_order": "none"}, "notes_on_the_results": {"notes": ["The zone's boundary is listed only where a wave doubles the cell. The softest mode there has 85% of its kinetic energy on Rh. Rh moves furthest.", "It's calculated as a metal, without LO–TO splitting, so if the real crystal has a gap, the top of each band of modes may be too low.", "The remaining notes are on the crystal's structure and ground state.", "Learned potentials relaxed some other structures of this formula and put them higher, and DFT didn't calculate them, so one may still be lower."]}, "run_times": {"this_property": ["r²SCAN single point (10 atoms, 576 k-points): 21 s on 4 vCPUs (AMD EPYC).", "r²SCAN single point, 40 runs: from 17 s (10 atoms, 576 k-points) to 58 s (20 atoms, 288 k-points) on 16 vCPUs (AMD EPYC), summing to 24 min.", "phonopy, phonon spectrum and thermal properties from given force constants (10 atoms): 2 s on 4 vCPUs (AMD EPYC).", "phonopy, phonon density of states from given force constants (10 atoms): 2 s on 4 vCPUs (AMD EPYC).", "phonopy, phonon dispersion from given force constants (10 atoms): 1 s on 4 vCPUs (AMD EPYC).", "Together these used 6.4 vCPU-hours."]}}